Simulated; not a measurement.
{"formula": "Mg2IrPd", "space_group": "P4/mmm", "property": "orbital make-up of the electronic states", "method": {"name": "r²SCAN, with Löwdin's projections of the states", "program": "our DFT code", "known_error": "In our tests on 61 crystals, our DFT code and VASP agreed within 0.05 eV on a centre and 1 point on a share nine times in ten, but another choice of orbitals often changes a share by 10 to 60% of itself, and typically moves a centre by 0.1 eV, or by 0.3 for an early metal's d and 0.7 for a metal's p."}, "notes": ["Our DFT code projects the states on free atoms' orbitals, made orthogonal by Löwdin's method, and our own script averages over energy, so counts and shares are approximate.", "A shell's centre is the mean energy of the middle 80% of its filled states, over all its element's atoms, and its marks are the means around their 10% and 90% points. Its count includes its share of the bonds, so a formally empty shell has one too.", "Energies are from the Fermi level, and states are counted down to −12 eV. A shell may have gaps between its marks, so its centre is a mean and needn't be a level. Weight in a distant band can pull a mark far out, and the centre too.", "Densities of states are of both spins, and are converged to about 5%, except beside narrow peaks and in dips. Those at the Fermi level are averaged over about 0.1 eV, so beside a steep edge they take in its tail.", "These states are calculated without spin–orbit coupling, which would split Ir 5d."], "caution": "Some of these results are doubtful; see the notes after them.", "structure": {"cell": {"a": 4.369, "c": 3.161}, "sites": [["Mg", "2e", 0, 0.5, 0.5], ["Ir", "1a", 0, 0, 0], ["Pd", "1c", 0.5, 0.5, 0]], "relaxed_in": "r²SCAN", "starting_structure": "a calculated one from the Alexandria database"}, "values": {"filled_shells": {"Ir 5d": {"electrons_per_atom": 8.7, "centre_eV": -1.89, "lower_mark_eV": -3.8, "upper_mark_eV": -0.7}, "Pd 4d": {"electrons_per_atom": 9.6, "centre_eV": -3.01, "lower_mark_eV": -4.2, "upper_mark_eV": -1.5}}, "states_at_the_fermi_level_per_eV_per_atom": 0.29, "mean_states_per_eV_per_atom_in_ranges_from_the_fermi_level": {"−1.5 to 0 eV": 0.96, "−0.3 to 0 eV": 0.34, "0 to 0.3 eV": 0.25, "0 to 1.5 eV": 0.23}, "shares_at_the_fermi_level_percent": {"Ir 5d": 37, "Pd 4d": 11, "the rest": 52}, "states_at_the_fermi_level_per_eV_per_atom_of_its_element": {"Ir 5d": 0.42, "Pd 4d": 0.13}}, "ground_state": {"method": "r²SCAN", "program": "our DFT code", "energy_above_hull_meV_per_atom": 18, "magnetic_order": "none"}, "notes_on_the_results": {"notes": ["Within 1.5 eV of the Fermi level the density of states, per eV and atom and averaged over about 0.1 eV, is highest (1.64) at −1.40 eV. Within 1.5 eV of the Fermi level it is lowest (0.16) at +0.50 eV.", "The rest of the states lies in shells that aren't named, such as most elements' outer s, or in no orbital, as between the atoms. At the Fermi level it is so large that the named shells are a poor description. Most metals' empty p shells aren't projected on, so their neighbours' counts and shares take in part of that weight."]}, "run_times": {"this_property": ["Our DFT code, r²SCAN single point with density of states (4 atoms, 704 k-points, 4,725-point k-mesh for the density of states): 12 s on 4 vCPUs (AMD EPYC)."]}}